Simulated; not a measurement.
{"formula": "ZnS", "space_group": "F-43m", "property": "relaxed structure and ground state", "method": {"name": "vdW-DF-cx", "program": "VASP 6.6.1", "in_general": "The crystal is relaxed with density functional theory in VASP, a plane-wave PAW code, using vdW-DF-cx, a nonlocal van der Waals functional, with spin. DFT starts from a learned potential's guess (PET-MAD or PET-OMat) where that lies near the starting structure, and from the starting structure too where the guess goes far. A few collinear magnetic orders are tried wherever a moment survives, and the relaxation keeps the starting symmetry unless such an order lowers it. All this is at 0 K, for perfectly ordered crystals, without zero-point energy, spin–orbit coupling or a Hubbard U. VASP gives the energies, forces and stresses, and our own optimiser moves the atoms and the cell, with the stress corrected for the finite cutoff."}, "values": {"volume_Å3_per_atom": 19.39, "density_g_per_cm3": 4.17, "formation_energy_eV_per_atom": -0.83, "band_gap_eV": 2.11, "least_direct_gap_eV": 2.11, "magnetic_order": "none"}, "structure": {"cell": {"a": 5.373}, "sites": [["Zn", "4a", 0, 0, 0], ["S", "4c", 0.25, 0.25, 0.25]], "relaxed_in": "vdW-DF-cx", "starting_structure": "a measured one from the Crystallography Open Database", "before_relaxation": {"space_group": "F-43m", "cell": {"a": 5.409}, "sites": [["Zn", "4a", 0, 0, 0], ["S", "4c", 0.25, 0.25, 0.25]]}}, "measured": ["Measured at an unlisted temperature: a = 5.409 Å (Skinner, American Mineralogist 46, 1399, 1961; COD 9000107). The relaxed volume is 2.0% smaller."], "notes_on_the_results": {"notes": ["Relaxed ZnS: space group F-43m, 2 atoms in the primitive cell, 19.39 Å³ per atom, 4.17 g/cm³", "Neighbours: Zn has 4 S at 2.33 Å [ZnS₄ tetrahedron]. S has 4 Zn at 2.33 Å. The shortest Zn–Zn distance is 3.80 Å.", "Formation energy: −0.830 eV per atom, from hcp Zn (space group P6_3/mmc) and orthorhombic S₈ (space group Fddd).", "Magnetism: no moments survive from a start with parallel spins.", "Band gap (vdW-DF-cx): 2.11 eV, direct, at Γ."]}, "run_times": {"this_calculation": ["VASP, vdW-DF-cx single point, 2 runs (2 atoms): 8 s (5×5×5 k-mesh, spin-polarised, light settings) and 15 s (8×8×8 k-mesh) on 16 vCPUs.", "The learned potential PET-OMat, finite-difference Hessian to precondition DFT's relaxation (2 atoms): 7 s on 4 vCPUs (Intel Xeon).", "VASP, vdW-DF-cx relaxation (2 atoms, 5×5×5 k-mesh, 2 steps): 14 s on 16 vCPUs (AMD EPYC).", "VASP, vdW-DF-cx single point with band energies (2 atoms, 6×6×6 k-mesh, bands at 70 k-points): 14 s on 16 vCPUs (AMD EPYC).", "Together these used 14 vCPU-minutes."]}}